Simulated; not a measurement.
{"film": "Rh", "face": "Rh(111)", "precursor": "Rh(MeCp)(chd)", "co_reactants": ["(CH3)3CNH2"], "abbreviations": {"MeCpH": "1-methylcyclopentadiene, C6H8", "MeCp": "methylcyclopentadienyl, C6H7", "chd": "1,3-cyclohexadiene, C6H8", "C6H6": "benzene, C6H6"}, "about": "A calculated cycle of thermal atomic layer deposition (ALD), in growth on one face of the film itself, so it says nothing of nucleation on another material. Its values are calculated, and use a measurement only where they say so. The precursor and the process may never have been tried, and volatility wasn't calculated. * marks an adsorbed species, (g) a gas and (s) a solid. Formulas show which atoms are joined, and no multiple bonds.", "caveat": "In rev-vdW-DF2's tests of this slab with Cl, CO and an adatom, a finer k-mesh than the energies' moved an energy of adsorption by up to 0.01 eV (0.6%), a wider cell (where the site was the same) by 0.04 eV (2.1%), and more held layers by 0.06 eV (3.0%), where the percentages are of those energies' mean size. The clean slab has no moment in rev-vdW-DF2, but r²SCAN+rVV10 has a magnetic state that is 3 meV an atom lower, which isn't used.", "series": ["Thermal ALD on Rh(111) with (CH3)3CNH2, in which the metal's precursor changes", "Thermal ALD on Rh(111) from Rh(MeCp)(chd), in which the co-reactant changes", "Thermal ALD from Rh(MeCp)(chd) and (CH3)3CNH2, in which the film or its face changes"], "conditions": "Rh(MeCp)(chd) at 10 Pa for 2 s, then (CH3)3CNH2 at 100 Pa for 10 s, each followed by 5 s in vacuum.", "method": {"slab": "The slab was cut from the crystal at rev-vdW-DF2's lattice (a = 3.811 Å), and is 6.6 Å thick, with its lowest 50% of atoms held.", "dft": "Plane-wave PAW DFT in our DFT code. Each adsorbed fragment and each step was calculated alone on a slab about 11 to 14 Å wide. Learned potentials proposed poses and paths, and rev-vdW-DF2 gave the structures and the adsorbates' harmonic vibrations. r²SCAN+rVV10, optB88-vdW and RPBE are single points on those. optB88-vdW is close kin to rev-vdW-DF2, so their agreement shows little. RPBE has no dispersion, and can leave a molecule unbound on those structures, which acts as a false barrier to its landing, so its kinetics means little for bulky precursors. r²SCAN+rVV10 would make this slab a magnet, so for states with a moment it ran without spin, and rev-vdW-DF2's change with spin was added. ", "network": "The steps were listed by rule: the loss of each ligand, the scissions of small fragments, chosen transfers of H and of ligands, and the ways to volatile products. A step outside that list may be faster. A metal complex or silane that any of our cycles doses is taken only in the pose in which it lands, even where a step makes it on the face. Some have a form that is lower by 0.2 to about 2 eV, so such a step can be far too slow. A larger ligand breaks down only by the one or two routes that a rough search with the learned potential PET-MAD found easiest, and takes H in one order. That choice matters: for one Ru precursor, adding other cycles' carbon fragments cut the growth 7 to 600 times, and the precursor's own deposition thousands of times.", "rates": "Harmonic transition-state theory, on the adsorbates' own modes less a saddle's lowest, with those under 50 cm⁻¹ raised to that, and ideal gases with their full entropy. There's no tunnelling, and equivalent paths count once. Diffusion and a molecule's landing in its adsorbed state are assumed to have no barrier. An atom joins or leaves a solid, with no barrier, as a bare adatom. On a flat face a lone one usually lies well above the solid, so the last ligand may leave more easily at a real step or island. A metal atom can also do so with one of the face's O, as at a kink, and in a further run with one halogen. Either can give etching, which may or may not be real. Where DFT's layers of a compound film's own elements, or of Al or Zn, gather into islands, atoms also pass straight between those and the solids, which can speed etching as well as growth, though a step's values are a lone adatom's. Other atoms first have to leave theirs.", "simulation": "Our own mean-field rate equations, with 15 sites a nm² and nothing fitted to measurements, ran from the clean face for up to 100 cycles. Residues can go on building up for thousands, so even a growth that isn't marked as still changing may later fall, or stop. By-products never return, one with a metal, Si or B but no C or H leaves no faster than its vapour pressure in that functional allows (where it isn't also a reactant, and the calculated solids and 100 Pa of O2 can make it up; RPBE's is often many powers of ten above the others', and can give false etching), and the face keeps its structure. In a cycle, residues stay on top and block the face, and a solid that their chemical potentials favour is only noted. The precursor was also run by itself, on the steps that all its cycles on this face share, and once more with its metal's carbides, nitrides, oxides and phosphides free to grow and one atomic layer of the film within reach. Any carbon of its own can also become graphite, with no barrier, in a third such run, and in no other. In those three its own O, and its N except on a nitride, are crowded as its other fragments are. No other solid has a surface of its own, so the model can miss the growth of an oxide that ends a real window. The cycles ended sooner only where they repeated exactly, or were very slow to integrate. Any others are marked as still changing if their deposit varied by over 5% plus 0.005 atoms a nm² in the last 30, unless they swing. A swing's mean can depend on the time steps. Bare foreign adatoms that are under 1e-20 a site name no solid, unless the face also holds islands of them, or bare carbon chains.", "crowding": "A fragment's binding weakens as in DFT's layers of it, or of one with the same two or more atoms other than H, and steeply beyond the densest, which a small cell can make too sharp for a large ligand. Any other, and NH3, is raised by the layer's spreading pressure times its van der Waals footprint, and if it's volatile by at most its binding. Any attraction in DFT's layers is left out, unless single atoms gather into islands. A gas with a calculated vapour pressure counts as volatile above 1e-4 Pa, a sharp switch that can itself start or stop the growth. Only this cycle's own layers lend their curves, so another cycle on this face may crowd the same fragment differently. A molecule that may lie on top of the layer takes almost no room, so one that evaporates slowly can pile up past a layer. A metal complex's saddle is raised as its reactants are, and any other by the mean of its two sides. There are no hydrogen bonds between unlike species, so NH3 and H2O are hindered too much. In 5678 of our rev-vdW-DF2 calculations of a fragment or a saddle in a layer of another, made after this rule was chosen, the mean rise was 0.52 eV, and 0.80 eV by this rule, whose mean error was 0.50 eV (77% of the rises' mean size). 40% of those layers were of O, CO, Cl or F, and 75% on pure metals. A full layer can jam, since a step's products need their whole size in it, which can give a false lack of growth. Growth can be very sensitive to those sizes: making one residue 7% smaller cut one cycle's a hundredfold, and giving fragments that differ only in H their own sizes, in place of one, moved some onsets by over 200 K, in several functionals alike. The model also assumes that H crowds only H, that bare metal atoms crowd only each other, that a co-reactant's own O, N, halogen, Si, B, Al or Zn species crowd only each other (but for O beside a halide or oxide precursor), and that all the rest crowd each other. In DFT's layers those groups do crowd each other. The assumption stands in for a real layer's defects and for reactions on top of it, so the groups' amounts can add up to more than a real face holds. One further run has a single group. Where a layer was calculated in two cells, and its lone fragment binds more strongly in the wider one than in the narrower, that gain is left out, as is any smaller repulsion."}, "checks_against_measurements": ["This model missed our pass mark against published processes (70% of each outcome right, and temperatures within 50 K, better than guessing their median and 75% in order). So did an earlier version, whose cases guided its changes. It ran at its own doses, on flat faces, and is fitted to no case, but wasn't built blind to any. Growth counted, self-limited or not, at any temperature that the paper tried, unless one foreign solid stayed favoured. The figures are rev-vdW-DF2's. Its new cases are too few for a pass. Of 6 processes that grew the metal, it grew it in 3, but all of those are just old cases with one more dose. In 6 that grew an oxide or a nitride, it grew no metal, but nothing else either. For 7 precursors, its temperatures of decomposition were a mean 219 K from the published ones (42% of the absolute temperature; +162 K with its sign), or 120 K (23%; +40 K) if their carbon can become graphite, against 85 K for guessing their median. Many of the published ones are only upper bounds, and one is disputed. On the old cases, which are no test of the changes, it grew the metal in 19 of the 24 that did (RPBE in 4, and rev-vdW-DF2 in 2 if every adsorbate crowds every other), and wrongly in 3 of the 11 that didn't. It was off by 78 K (16%; +58 K) in 18 lowest reported temperatures of growth, against 47 K for guessing, and by 267 K (50%; +255 K) in 8 of decomposition, or 126 K (24%; +37 K) with graphite, against 86 K. Temperatures outside 50 to 650 °C count as those ends, and without graphite 9 of the 15 precursors didn't decompose below 650 °C. Most of the processes that grew the metal burn the ligands of Ru, Rh or Ir, and none confirms the model's growth from a chloride, or of a silicide or an aluminide.", "Against the tabulated enthalpies of 26 whole reactions of 12 precursors (halides, carbonyls and RuO₄), for each molecule of precursor, the mean absolute error was 1.57 eV (47% of the mean size) in rev-vdW-DF2, 1.59 (47%) in r²SCAN+rVV10, 1.94 (57%) in optB88-vdW and 1.76 (52%) in RPBE. Every one was too far uphill in every method, so the methods' spread doesn't show this error. VASP repeated three of them in all but RPBE, and was a further 0.05 to 0.36 eV uphill (2% to 13% of the error). In rev-vdW-DF2, 93 differences between them of over 0.3 eV (5.1 on average) were 15% off, and 95% had the right sign. So rev-vdW-DF2 missed our pass mark (0.5 eV and 15%). For 3 that burn two precursors' ligands, the mean absolute error was 5.53 eV (8.9% of the mean size) in rev-vdW-DF2, 4.46 (7.1%) in r²SCAN+rVV10, 5.67 (9.1%) in optB88-vdW and 4.88 (7.8%) in RPBE. So rev-vdW-DF2 missed our pass mark (the same).", "Against 15 barriers of small molecules on Ru, Rh, Ir and NiAl, derived from measurements (three are those of functionals that match molecular beams, one of them RPBE), the mean absolute error was 0.41 eV (46% of the mean size) in rev-vdW-DF2, 0.50 (55%) in r²SCAN+rVV10, 0.35 (39%) in optB88-vdW and 0.16 (18%) in RPBE. On average rev-vdW-DF2 put the 7 from the gas 0.56 eV (77%) too low, the 5 splittings on the surface 0.29 eV (31%) too low and the 3 recombinations 0.28 eV (22%) too high. In rev-vdW-DF2, 29 differences between them of over 0.2 eV (0.87 on average) were 58% off, and 86% had the right sign. So rev-vdW-DF2 missed our pass mark (0.2 eV and 25%, with differences under 50% off and 85% right in sign). RPBE met it. Trends between faces are barely tested. No measured case had a halogen, a precursor or a large ligand, or was on Mo or a silicide.", "Against 9 binding energies of H, O and small molecules on Ru, Rh and Ir, derived from measurements, the mean absolute error was 0.33 eV (29% of the mean size) in rev-vdW-DF2, 0.49 (43%) in r²SCAN+rVV10, 0.33 (29%) in optB88-vdW and 0.29 (25%) in RPBE. In rev-vdW-DF2, all of them were too strong. RPBE's error is mostly that of NH₃ and two alkanes, which it binds too weakly or not at all. In rev-vdW-DF2, 7 differences between them of over 0.2 eV (0.61 on average) were 25% off, and 100% had the right sign. So rev-vdW-DF2 missed our pass mark (0.2 eV and 25%, with differences under 50% off and 85% right in sign). Trends between faces are barely tested. No measured case had a halogen, a precursor or a large ligand, or was on Mo or a compound."], "this_network": {"fragments": 114, "steps": {"with a saddle": 158, "with no saddle on their lowest proposed path": 1, "with an estimated top": 1}, "layers": 13}, "how_steps_are_given": "Each functional's list is the reaction energy and the barrier (electronic, in eV), and log10 of the rate constant per second at 200, 300 and 400 °C. All are for the bare face, and count from reactants that lie apart, so crowding changes them. A rate is the constant times each reactant's coverage, and a landing's is for one site at its dose's pressure. The bonds and the prefactor are rev-vdW-DF2's, and the prefactor goes with the electronic barrier at 300 °C. The lists of fastest steps rank only scissions, chosen transfers and desorption, and not additions or most other reverse steps, which may be faster.", "cycle": {"simulation": "rev-vdW-DF2's at 400 °C", "outcome": "no growth of Rh, with solid C favoured", "route": "A closed route for one unit of film, which doesn't run at any useful rate. It's pieced together from the commonest steps in any of that simulation's cycles, with a preference for taking up a co-reactant and for ordinary by-products.", "net": {"reaction": "Rh(MeCp)(chd)(g) + 9/4 (CH3)3CNH2(g) → Rh(s) + 75/8 C2H4(g) + 9/4 HCN(g)", "electronic energy, and free energy at 200, 300 and 400 °C with each gas at 1 bar, in eV": {"rev-vdW-DF2": [10.37, 2.79, 1.39, 0.01], "r²SCAN+rVV10": [11.32, 3.74, 2.35, 0.97], "optB88-vdW": [9.73, 2.15, 0.75, -0.63], "RPBE": [7.87, 0.29, -1.11, -2.49]}, "agreement": "The functionals disagree on the sign at 300 °C, where they differ by up to 3.46 eV, or 247% of its mean size.", "by_other_methods": {"about": "Enthalpy at 298 K, partly from measurement. The gases and the solid's free atoms are in each method, in Gaussians, with rev-vdW-DF2's vibrations. The atoms condense by their elements' measured enthalpies of sublimation (CRC Handbook, 2000), and a compound forms from its elements in rev-vdW-DF2. It has no spin–orbit coupling, whose lowering of a heavy atom would put deposition further downhill. No rate or simulation uses it. Against the tabulated enthalpies of 12 reductions of gaseous halides and oxides by H₂, the mean absolute error was 0.46 eV (20% of the mean size) in ωB97M-V, 0.55 (23%) in ωB97M(2) and 0.35 (15%) in CCSD(T). So ωB97M-V missed our pass mark (0.5 eV and 15%). On the 26 reactions by which the slabs' methods were checked, the mean absolute error was 0.72 eV (21% of the mean size) in ωB97M-V, 0.85 (25%) in ωB97M(2) and 0.32 (9.4%) in CCSD(T). On the 3 that burn ligands, the mean absolute error was 1.68 eV (2.7% of the mean size) in ωB97M-V, 1.68 (2.7%) in ωB97M(2) and 0.32 (2.1%) in CCSD(T) (on the 1 that gave a value). No scored case had Rh or Ir.", "enthalpy_at_25_°C_eV": {"CCSD(T)": 8.86, "ωB97M-V": 8.85, "ωB97M(2)": 9.61}}}, "doses": [{"dose": "Rh(MeCp)(chd)", "sum": "Rh(MeCp)(chd)(g) + 45/2 CHCCHCHC* → Rh(s) + 45/2 CCHCHC* + 75/8 C2H4(g) + 63/8 C2*", "steps": [{"step": "Rh(MeCp)(chd)(g) → Rh(MeCp)(chd)*", "rev-vdW-DF2": [-1.35, 0.0, 3.7, 3.7, 3.6], "r²SCAN+rVV10": [-1.73, 0.0, 3.7, 3.7, 3.6], "optB88-vdW": [-1.36, 0.0, 3.7, 3.7, 3.6], "RPBE": [0.51, 0.51, -6.1, -5.1, -4.3]}, {"step": "Rh(MeCp)(chd)* → Rh(cyclo[C(CH2)CHCHCHCH])(chd)* + H*", "rev-vdW-DF2": [-2.24, 0.35, 10.3, 10.7, 11.1], "r²SCAN+rVV10": [-2.54, 0.31, 10.7, 11.1, 11.4], "optB88-vdW": [-2.16, 0.45, 9.2, 9.9, 10.3], "RPBE": [-1.04, 0.53, 8.4, 9.1, 9.7], "bonds_at_the_saddle": "C–H 1.43 Å", "log10_prefactor": 13.8}, {"step": "Rh(cyclo[C(CH2)CHCHCHCH])(chd)* → Rh(chd)* + cyclo[C(CH2)CHCHCHCH]*", "note": "Its lowest proposed path had no saddle. Any further barrier is the height of a pose on that path over the lowest one.", "rev-vdW-DF2": [-0.29, 0.21, 10.7, 11.1, 11.3], "r²SCAN+rVV10": [-0.23, 0.2, 10.8, 11.1, 11.4], "optB88-vdW": [-0.29, 0.21, 10.7, 11.1, 11.3], "RPBE": [-0.85, 0.18, 11.0, 11.3, 11.6], "log10_prefactor": 12.9}, {"step": "Rh(chd)* → Rh(cyclo[CH2CHCHCHCHCH])* + H*", "rev-vdW-DF2": [-0.45, 0.58, 6.8, 7.7, 8.3], "r²SCAN+rVV10": [-0.64, 0.51, 7.5, 8.3, 8.8], "optB88-vdW": [-0.33, 0.63, 6.2, 7.2, 7.9], "RPBE": [0.3, 1.04, 1.8, 3.5, 4.8], "bonds_at_the_saddle": "C–H 1.18 Å", "log10_prefactor": 12.7}, {"step": "Rh(cyclo[CH2CHCHCHCHCH])* → Rh* + cyclo[CH2CHCHCHCHCH]*", "note": "Its top is the highest of several saddles.", "rev-vdW-DF2": [-0.04, 0.8, 4.4, 5.8, 6.9], "r²SCAN+rVV10": [-0.05, 0.88, 3.5, 5.1, 6.2], "optB88-vdW": [-0.01, 0.79, 4.4, 5.9, 6.9], "RPBE": [0.1, 0.73, 5.1, 6.4, 7.3], "bonds_at_the_saddle": "Rh–C 2.10 Å", "log10_prefactor": 12.8}, {"step": "cyclo[CH2CHCHCHCHCH]* → C6H6* + H*", "rev-vdW-DF2": [-0.6, 0.34, 10.4, 10.8, 11.2], "r²SCAN+rVV10": [-0.66, 0.33, 10.4, 10.9, 11.2], "optB88-vdW": [-0.53, 0.43, 9.5, 10.1, 10.5], "RPBE": [-0.47, 0.44, 9.3, 10.0, 10.4], "bonds_at_the_saddle": "C–H 1.51 Å", "log10_prefactor": 13.8}, {"step": "cyclo[C(CH2)CHCHCHCH]* → cyclo[C(CH)CHCHCHCH]* + H*", "rev-vdW-DF2": [0.47, 0.96, 4.2, 5.7, 6.8], "r²SCAN+rVV10": [0.44, 0.96, 4.2, 5.7, 6.8], "optB88-vdW": [0.59, 1.08, 2.9, 4.7, 5.9], "RPBE": [0.59, 1.08, 2.9, 4.7, 5.9], "bonds_at_the_saddle": "C–H 1.65 Å", "log10_prefactor": 14.2}, {"step": "C6H6* → cyclo[CCHCHCHCHCH]* + H*", "rev-vdW-DF2": [0.63, 1.13, 3.0, 4.9, 6.2], "r²SCAN+rVV10": [0.56, 1.11, 3.2, 5.1, 6.4], "optB88-vdW": [0.72, 1.22, 2.1, 4.1, 5.5], "RPBE": [0.7, 1.21, 2.2, 4.2, 5.6], "bonds_at_the_saddle": "C–H 1.72 Å", "log10_prefactor": 14.8}, {"step": "cyclo[C(CH)CHCHCHCH]* → cyclo[C(C)CHCHCHCH]* + H*", "rev-vdW-DF2": [-0.03, 0.57, 8.2, 9.1, 9.7], "r²SCAN+rVV10": [-0.13, 0.51, 8.8, 9.6, 10.1], "optB88-vdW": [0.06, 0.65, 7.3, 8.4, 9.1], "RPBE": [0.05, 0.63, 7.5, 8.5, 9.2], "bonds_at_the_saddle": "C–H 1.58 Å", "log10_prefactor": 14.1}, {"step": "cyclo[CCHCHCHCHCH]* → cyclo[CCCHCHCHCH]* + H*", "rev-vdW-DF2": [0.38, 1.03, 4.0, 5.8, 7.1], "r²SCAN+rVV10": [0.47, 1.14, 2.8, 4.8, 6.2], "optB88-vdW": [0.28, 0.94, 5.0, 6.6, 7.8], "RPBE": [-0.12, 0.56, 9.0, 9.9, 10.6], "bonds_at_the_saddle": "C–H 1.47 Å", "log10_prefactor": 14.8}, {"step": "cyclo[CCCHCHCHCH]* → CCHCHCHCHC*", "rev-vdW-DF2": [-0.56, 0.77, 5.6, 6.9, 7.9], "r²SCAN+rVV10": [-0.77, 0.78, 5.4, 6.8, 7.8], "optB88-vdW": [-0.36, 0.84, 4.8, 6.3, 7.3], "RPBE": [-0.05, 0.8, 5.2, 6.6, 7.6], "bonds_at_the_saddle": "C–C 1.95 Å", "log10_prefactor": 13.7}, {"step": "cyclo[C(C)CHCHCHCH]* → cyclo[C(C)CCHCHCH]* + H*", "rev-vdW-DF2": [0.6, 1.14, 3.0, 4.9, 6.2], "r²SCAN+rVV10": [0.61, 1.19, 2.4, 4.4, 5.8], "optB88-vdW": [0.59, 1.13, 3.1, 5.0, 6.3], "RPBE": [0.45, 1.01, 4.3, 6.0, 7.2], "bonds_at_the_saddle": "C–H 1.63 Å", "log10_prefactor": 14.9}, {"step": "cyclo[C(C)CCHCHCH]* → CCHCHCHCC*", "rev-vdW-DF2": [-0.41, 0.73, 6.2, 7.6, 8.5], "r²SCAN+rVV10": [-0.42, 0.79, 5.5, 7.0, 8.0], "optB88-vdW": [-0.47, 0.71, 6.4, 7.7, 8.6], "RPBE": [-0.63, 0.57, 7.9, 9.0, 9.7], "bonds_at_the_saddle": "C–C 1.94 Å", "log10_prefactor": 13.9}, {"step": "CCHCHCHCHC* → CCHCHCCHC* + H*", "rev-vdW-DF2": [0.15, 0.88, 6.1, 7.5, 8.4], "r²SCAN+rVV10": [0.08, 0.96, 5.3, 6.8, 7.8], "optB88-vdW": [0.28, 0.93, 5.6, 7.1, 8.1], "RPBE": [0.29, 0.82, 6.7, 8.0, 8.9], "bonds_at_the_saddle": "C–H 1.54 Å", "log10_prefactor": 15.2}, {"step": "CCHCHCHCC* → CCHCHCHC* + C*", "rev-vdW-DF2": [-0.44, 0.83, 4.7, 6.1, 7.1], "r²SCAN+rVV10": [-0.67, 0.8, 4.9, 6.3, 7.3], "optB88-vdW": [-0.29, 0.92, 3.7, 5.3, 6.4], "RPBE": [-0.06, 0.98, 3.0, 4.7, 6.0], "bonds_at_the_saddle": "C–C 1.97 Å", "log10_prefactor": 13.4}, {"step": "CCHCHCHC* → CHCHCHC* + C*", "rev-vdW-DF2": [0.58, 1.68, -4.7, -1.6, 0.5], "r²SCAN+rVV10": [0.44, 1.68, -4.7, -1.7, 0.5], "optB88-vdW": [0.71, 1.69, -4.8, -1.8, 0.4], "RPBE": [0.76, 1.72, -5.2, -2.0, 0.2], "bonds_at_the_saddle": "C–C 2.31 Å", "log10_prefactor": 13.1}, {"step": "CHCCHCHC* → CCHCHC* + CH*", "times": "141/8", "rev-vdW-DF2": [-0.42, 0.83, 4.2, 5.6, 6.7], "r²SCAN+rVV10": [-0.61, 0.8, 4.5, 5.9, 6.9], "optB88-vdW": [-0.27, 0.89, 3.6, 5.1, 6.3], "RPBE": [-0.22, 0.88, 3.6, 5.2, 6.3], "bonds_at_the_saddle": "C–C 2.35 Å", "log10_prefactor": 13.0}, {"step": "CHCHCHC* → CCHCHC* + H*", "rev-vdW-DF2": [-0.25, 0.33, 10.8, 11.2, 11.5], "r²SCAN+rVV10": [-0.31, 0.3, 11.0, 11.4, 11.7], "optB88-vdW": [-0.21, 0.38, 10.2, 10.7, 11.1], "RPBE": [-0.23, 0.36, 10.4, 10.9, 11.3], "bonds_at_the_saddle": "C–H 1.57 Å", "log10_prefactor": 14.1}, {"step": "Rh* → Rh(s)", "reaction_energy_eV": {"rev-vdW-DF2": -1.55, "r²SCAN+rVV10": -1.62, "optB88-vdW": -1.47, "RPBE": -1.36}}, {"step": "CCHCHCCHC* → CCHCHC* + CHC*", "times": "47/8", "rev-vdW-DF2": [0.28, 1.46, -1.2, 1.5, 3.3], "r²SCAN+rVV10": [0.19, 1.47, -1.3, 1.4, 3.2], "optB88-vdW": [0.33, 1.51, -1.7, 1.0, 2.9], "RPBE": [0.28, 1.5, -1.6, 1.1, 3.0], "bonds_at_the_saddle": "C–C 1.95 Å", "log10_prefactor": 14.3}, {"step": "CCHCHC* → CHCHC* + C*", "times": "2", "rev-vdW-DF2": [0.54, 1.53, -2.7, 0.0, 2.0], "r²SCAN+rVV10": [0.39, 1.54, -2.8, 0.0, 1.9], "optB88-vdW": [0.56, 1.56, -3.1, -0.3, 1.7], "RPBE": [0.59, 1.58, -3.3, -0.4, 1.6], "bonds_at_the_saddle": "C–C 2.08 Å", "log10_prefactor": 13.5}, {"step": "CHCHC* → CHC* + CH*", "times": "2", "rev-vdW-DF2": [-0.07, 1.14, 2.0, 4.1, 5.5], "r²SCAN+rVV10": [-0.16, 1.19, 1.5, 3.6, 5.1], "optB88-vdW": [0.0, 1.17, 1.7, 3.8, 5.2], "RPBE": [-0.01, 1.18, 1.6, 3.7, 5.2], "bonds_at_the_saddle": "C–C 2.00 Å", "log10_prefactor": 14.1}, {"step": "CHC* → C2* + H*", "times": "63/8", "rev-vdW-DF2": [0.56, 1.32, 0.6, 2.9, 4.5], "r²SCAN+rVV10": [0.49, 1.31, 0.7, 2.9, 4.5], "optB88-vdW": [0.6, 1.36, 0.2, 2.6, 4.2], "RPBE": [0.59, 1.35, 0.3, 2.6, 4.2], "bonds_at_the_saddle": "C–H 1.63 Å", "log10_prefactor": 14.5}, {"step": "CH* → C* + H*", "times": "7/8", "rev-vdW-DF2": [0.28, 1.03, 3.5, 5.2, 6.4], "r²SCAN+rVV10": [0.17, 0.98, 3.9, 5.6, 6.8], "optB88-vdW": [0.35, 1.09, 2.8, 4.6, 5.9], "RPBE": [0.37, 1.1, 2.7, 4.5, 5.9], "bonds_at_the_saddle": "C–H 1.61 Å", "log10_prefactor": 14.2}, {"step": "CHCCHCHC* + C* → CCHCHCCHC*", "times": "39/8", "rev-vdW-DF2": [-0.24, 1.1, 1.0, 3.1, 4.5], "r²SCAN+rVV10": [-0.23, 1.2, -0.1, 2.2, 3.8], "optB88-vdW": [-0.16, 1.07, 1.3, 3.3, 4.7], "RPBE": [-0.08, 1.08, 1.2, 3.2, 4.7], "bonds_at_the_saddle": "C–C 2.15 Å", "log10_prefactor": 12.7}, {"step": "2 CH* → C2H2*", "times": "75/8", "rev-vdW-DF2": [0.46, 1.14, 0.6, 2.8, 4.3], "r²SCAN+rVV10": [0.57, 1.21, -0.1, 2.1, 3.7], "optB88-vdW": [0.4, 1.13, 0.7, 2.9, 4.4], "RPBE": [0.4, 1.13, 0.8, 2.9, 4.4], "bonds_at_the_saddle": "C–C 2.31 Å", "log10_prefactor": 12.8}, {"step": "C2H2* + H* → CH2CH*", "times": "75/8", "rev-vdW-DF2": [0.42, 0.63, 6.1, 7.3, 8.2], "r²SCAN+rVV10": [0.46, 0.67, 5.7, 7.0, 7.9], "optB88-vdW": [0.37, 0.64, 6.0, 7.3, 8.1], "RPBE": [0.35, 0.62, 6.2, 7.4, 8.3], "bonds_at_the_saddle": "C–H 1.50 Å", "log10_prefactor": 12.9}, {"step": "CH2CH* + H* → C2H4*", "times": "75/8", "rev-vdW-DF2": [0.07, 0.52, 7.1, 8.2, 8.9], "r²SCAN+rVV10": [0.17, 0.62, 6.1, 7.3, 8.2], "optB88-vdW": [-0.08, 0.48, 7.6, 8.6, 9.3], "RPBE": [-0.13, 0.49, 7.5, 8.5, 9.2], "bonds_at_the_saddle": "C–H 1.61 Å", "log10_prefactor": 12.8}, {"step": "C2H4* → C2H4(g)", "times": "75/8", "rev-vdW-DF2": [1.26, 1.26, 3.3, 5.4, 6.9], "r²SCAN+rVV10": [1.49, 1.49, 0.7, 3.3, 5.1], "optB88-vdW": [1.23, 1.23, 3.6, 5.7, 7.2], "RPBE": [0.51, 0.51, 11.2, 12.0, 12.5], "log10_prefactor": 16.5}]}, {"dose": "(CH3)3CNH2", "sum": "9/4 (CH3)3CNH2(g) + 45/2 CCHCHC* + 63/8 C2* → 45/2 CHCCHCHC* + 9/4 HCN(g)", "steps": [{"step": "(CH3)3CNH2(g) → (CH3)3CNH2*", "times": "9/4", "rev-vdW-DF2": [-1.44, 0.0, 5.0, 4.9, 4.9], "r²SCAN+rVV10": [-1.67, 0.0, 5.0, 4.9, 4.9], "optB88-vdW": [-1.51, 0.0, 5.0, 4.9, 4.9], "RPBE": [-0.32, 0.0, 3.5, 3.2, 2.9]}, {"step": "(CH3)3CNH2* → CH3C(CH2)(CH3)NH2* + H*", "times": "9/4", "rev-vdW-DF2": [-0.02, 0.64, 6.9, 7.9, 8.6], "r²SCAN+rVV10": [-0.12, 0.6, 7.3, 8.2, 8.9], "optB88-vdW": [0.07, 0.75, 5.7, 6.9, 7.7], "RPBE": [0.28, 0.92, 4.0, 5.5, 6.5], "bonds_at_the_saddle": "C–H 1.52 Å", "log10_prefactor": 13.5}, {"step": "CH3C(CH2)(CH3)NH2* → CH3C(CH)(CH3)NH2* + H*", "times": "9/4", "rev-vdW-DF2": [-0.26, 0.33, 10.4, 10.8, 11.2], "r²SCAN+rVV10": [-0.33, 0.29, 10.8, 11.2, 11.4], "optB88-vdW": [-0.15, 0.44, 9.2, 9.9, 10.3], "RPBE": [-0.12, 0.47, 8.9, 9.6, 10.1], "bonds_at_the_saddle": "C–H 1.57 Å", "log10_prefactor": 13.7}, {"step": "CH3C(CH)(CH3)NH2* → CH3C(C)(CH3)NH2* + H*", "times": "9/4", "rev-vdW-DF2": [-0.3, 0.32, 10.7, 11.2, 11.4], "r²SCAN+rVV10": [-0.38, 0.29, 11.0, 11.4, 11.7], "optB88-vdW": [-0.2, 0.39, 9.9, 10.5, 10.9], "RPBE": [-0.22, 0.41, 9.8, 10.4, 10.8], "bonds_at_the_saddle": "C–H 1.53 Å", "log10_prefactor": 14.0}, {"step": "CH3C(C)(CH3)NH2* → CH3C(C)CH3* + NH2*", "times": "9/4", "rev-vdW-DF2": [-0.24, 1.06, 4.6, 6.4, 7.7], "r²SCAN+rVV10": [-0.32, 1.16, 3.5, 5.5, 6.9], "optB88-vdW": [-0.25, 0.97, 5.5, 7.2, 8.3], "RPBE": [-0.17, 0.96, 5.6, 7.2, 8.4], "bonds_at_the_saddle": "C–N 2.56 Å", "log10_prefactor": 15.7}, {"step": "CH3C(C)CH3* → CH3C(C)CH2* + H*", "times": "9/4", "rev-vdW-DF2": [0.03, 0.7, 6.5, 7.6, 8.4], "r²SCAN+rVV10": [-0.02, 0.69, 6.7, 7.7, 8.5], "optB88-vdW": [0.11, 0.8, 5.5, 6.8, 7.7], "RPBE": [0.2, 0.86, 4.8, 6.2, 7.2], "bonds_at_the_saddle": "C–H 1.54 Å", "log10_prefactor": 13.8}, {"step": "CH3C(C)CH2* → CH3C(C)CH* + H*", "times": "9/4", "rev-vdW-DF2": [-0.02, 0.52, 8.8, 9.6, 10.2], "r²SCAN+rVV10": [-0.12, 0.47, 9.4, 10.1, 10.6], "optB88-vdW": [0.09, 0.63, 7.6, 8.6, 9.3], "RPBE": [0.07, 0.61, 7.9, 8.8, 9.5], "bonds_at_the_saddle": "C–H 1.58 Å", "log10_prefactor": 14.2}, {"step": "CH3C(C)CH* → CH3C(C)C* + H*", "times": "9/4", "rev-vdW-DF2": [0.2, 0.72, 6.6, 7.7, 8.5], "r²SCAN+rVV10": [0.15, 0.72, 6.7, 7.8, 8.6], "optB88-vdW": [0.28, 0.81, 5.7, 7.0, 7.9], "RPBE": [0.26, 0.8, 5.8, 7.1, 8.0], "bonds_at_the_saddle": "C–H 1.63 Å", "log10_prefactor": 14.1}, {"step": "CH3C(C)C* → CH3CC* + C*", "times": "9/4", "rev-vdW-DF2": [0.06, 1.07, 2.7, 4.6, 6.0], "r²SCAN+rVV10": [-0.09, 1.06, 2.7, 4.7, 6.0], "optB88-vdW": [0.11, 1.07, 2.7, 4.6, 6.0], "RPBE": [0.15, 1.09, 2.4, 4.4, 5.8], "bonds_at_the_saddle": "C–C 2.13 Å", "log10_prefactor": 14.0}, {"step": "CH3CC* → CH3C* + C*", "times": "9/4", "rev-vdW-DF2": [-0.58, 0.71, 5.2, 6.5, 7.4], "r²SCAN+rVV10": [-0.7, 0.67, 5.6, 6.8, 7.7], "optB88-vdW": [-0.57, 0.7, 5.3, 6.5, 7.4], "RPBE": [-0.54, 0.72, 5.1, 6.4, 7.3], "bonds_at_the_saddle": "C–C 2.32 Å", "log10_prefactor": 12.7}, {"step": "CH3C* → CH2C* + H*", "times": "9/4", "rev-vdW-DF2": [0.23, 0.87, 4.5, 5.9, 6.9], "r²SCAN+rVV10": [0.14, 0.82, 5.0, 6.4, 7.3], "optB88-vdW": [0.3, 0.96, 3.5, 5.1, 6.2], "RPBE": [0.42, 1.05, 2.5, 4.3, 5.5], "bonds_at_the_saddle": "C–H 1.61 Å", "log10_prefactor": 13.6}, {"step": "CH2C* → CHC* + H*", "times": "9/4", "rev-vdW-DF2": [0.33, 1.2, 2.2, 4.2, 5.6], "r²SCAN+rVV10": [0.25, 1.17, 2.6, 4.5, 5.8], "optB88-vdW": [0.46, 1.34, 0.8, 3.0, 4.6], "RPBE": [0.49, 1.34, 0.8, 3.0, 4.6], "bonds_at_the_saddle": "C–H 1.48 Å", "log10_prefactor": 14.8}, {"step": "NH2* → NH* + H*", "times": "9/4", "rev-vdW-DF2": [-0.28, 0.91, 5.2, 6.6, 7.6], "r²SCAN+rVV10": [-0.34, 0.91, 5.1, 6.5, 7.6], "optB88-vdW": [-0.22, 0.98, 4.4, 6.0, 7.1], "RPBE": [-0.19, 1.01, 4.0, 5.7, 6.8], "bonds_at_the_saddle": "N–H 1.41 Å", "log10_prefactor": 14.6}, {"step": "NH* → H* + N*", "times": "9/4", "rev-vdW-DF2": [0.08, 1.17, 2.4, 4.3, 5.7], "r²SCAN+rVV10": [-0.01, 1.18, 2.2, 4.2, 5.6], "optB88-vdW": [0.15, 1.23, 1.8, 3.8, 5.3], "RPBE": [0.13, 1.2, 2.0, 4.0, 5.4], "bonds_at_the_saddle": "N–H 1.46 Å", "log10_prefactor": 14.6}, {"step": "C2* + H* → CHC*", "times": "63/8", "rev-vdW-DF2": [-0.56, 0.76, 5.5, 6.9, 7.9], "r²SCAN+rVV10": [-0.49, 0.82, 4.8, 6.4, 7.4], "optB88-vdW": [-0.6, 0.76, 5.5, 6.9, 7.9], "RPBE": [-0.59, 0.76, 5.5, 6.9, 7.9], "bonds_at_the_saddle": "C–H 1.63 Å", "log10_prefactor": 13.6}, {"step": "CCHCHC* + CHC* → CCHCHCCHC*", "times": "81/8", "rev-vdW-DF2": [-0.28, 1.18, 0.5, 2.7, 4.2], "r²SCAN+rVV10": [-0.19, 1.28, -0.6, 1.8, 3.5], "optB88-vdW": [-0.33, 1.18, 0.5, 2.7, 4.3], "RPBE": [-0.28, 1.21, 0.1, 2.4, 4.0], "bonds_at_the_saddle": "C–C 1.95 Å", "log10_prefactor": 13.1}, {"step": "CCHCHCCHC* → CHCCHCHC* + C*", "times": "81/8", "rev-vdW-DF2": [0.24, 1.34, -0.4, 2.0, 3.8], "r²SCAN+rVV10": [0.23, 1.43, -1.3, 1.3, 3.1], "optB88-vdW": [0.16, 1.23, 0.8, 3.0, 4.6], "RPBE": [0.08, 1.16, 1.5, 3.6, 5.1], "bonds_at_the_saddle": "C–C 2.15 Å", "log10_prefactor": 13.8}, {"step": "C* + H* → CH*", "times": "117/8", "rev-vdW-DF2": [-0.28, 0.74, 5.5, 6.9, 7.8], "r²SCAN+rVV10": [-0.17, 0.82, 4.7, 6.2, 7.3], "optB88-vdW": [-0.35, 0.74, 5.5, 6.9, 7.9], "RPBE": [-0.37, 0.73, 5.6, 7.0, 8.0], "bonds_at_the_saddle": "C–H 1.61 Å", "log10_prefactor": 13.4}, {"step": "CCHCHC* + CH* → CHCCHCHC*", "times": "99/8", "rev-vdW-DF2": [0.42, 1.25, -0.3, 2.0, 3.7], "r²SCAN+rVV10": [0.61, 1.41, -2.0, 0.6, 2.5], "optB88-vdW": [0.27, 1.16, 0.6, 2.8, 4.4], "RPBE": [0.22, 1.1, 1.2, 3.3, 4.8], "bonds_at_the_saddle": "C–C 2.35 Å", "log10_prefactor": 13.0}, {"step": "CH* + N* → HCN*", "times": "9/4", "rev-vdW-DF2": [0.73, 1.59, -3.6, -0.6, 1.5], "r²SCAN+rVV10": [0.85, 1.72, -5.0, -1.8, 0.5], "optB88-vdW": [0.66, 1.6, -3.7, -0.7, 1.4], "RPBE": [0.63, 1.56, -3.2, -0.3, 1.7], "bonds_at_the_saddle": "C–N 1.80 Å", "log10_prefactor": 13.4}, {"step": "HCN* → HCN(g)", "times": "9/4", "rev-vdW-DF2": [1.53, 1.53, 0.9, 3.6, 5.5], "r²SCAN+rVV10": [1.79, 1.79, -1.9, 1.4, 3.6], "optB88-vdW": [1.42, 1.42, 2.1, 4.7, 6.4], "RPBE": [0.79, 0.79, 8.8, 10.2, 11.1], "log10_prefactor": 17.1}]}]}, "competing_reactions": {"fastest_steps_of_each_reactant_and_ligand": {"Rh(MeCp)(chd)*": [{"step": "Rh(MeCp)(chd)* → Rh(cyclo[C(CH2)CHCHCHCH])(chd)* + H*", "values": "as above"}, {"step": "Rh(MeCp)(chd)* → Rh(chd)* + (MeCp)*", "note": "Its top isn't a converged saddle, but is held where a learned potential's was.", "rev-vdW-DF2": [-2.11, 0.34, 8.5, 9.1, 9.5], "r²SCAN+rVV10": [-2.26, 0.36, 8.3, 8.9, 9.4], "optB88-vdW": [-2.11, 0.34, 8.5, 9.1, 9.6], "RPBE": [-1.68, 0.43, 7.6, 8.4, 8.9], "log10_prefactor": 12.1}, {"step": "Rh(MeCp)(chd)* → Rh(cyclo[CH2CHCHCHCHCH])(MeCp)* + H*", "rev-vdW-DF2": [-2.38, 0.72, 6.3, 7.4, 8.2], "r²SCAN+rVV10": [-2.69, 0.77, 5.7, 7.0, 7.8], "optB88-vdW": [-2.24, 0.74, 6.1, 7.3, 8.1], "RPBE": [-0.91, 0.61, 7.5, 8.4, 9.1], "bonds_at_the_saddle": "C–H 1.48 Å", "log10_prefactor": 13.8}, {"step": "Rh(MeCp)(chd)* → Rh(MeCp)(chd)(g)", "rev-vdW-DF2": [1.35, 1.35, 3.0, 5.4, 7.1], "r²SCAN+rVV10": [1.73, 1.73, -1.1, 2.1, 4.3], "optB88-vdW": [1.36, 1.36, 2.8, 5.3, 7.0], "RPBE": [-0.51, 0.0, 13.0, 13.1, 13.1], "log10_prefactor": 17.3}], "(CH3)3CNH2*": [{"step": "(CH3)3CNH2* → CH3C(CH2)(CH3)NH2* + H*", "values": "as above"}, {"step": "(CH3)3CNH2* → (CH3)3CNH2(g)", "rev-vdW-DF2": [1.44, 1.44, 2.5, 5.0, 6.7], "r²SCAN+rVV10": [1.67, 1.67, 0.0, 3.0, 5.0], "optB88-vdW": [1.51, 1.51, 1.7, 4.4, 6.2], "RPBE": [0.32, 0.32, 13.0, 13.1, 13.1], "log10_prefactor": 17.6}], "(MeCp)*": [{"step": "(MeCp)* → cyclo[C(CH2)CHCHCHCH]* + H*", "rev-vdW-DF2": [-0.42, 0.38, 10.3, 10.8, 11.2], "r²SCAN+rVV10": [-0.51, 0.34, 10.8, 11.2, 11.5], "optB88-vdW": [-0.34, 0.47, 9.3, 10.0, 10.5], "RPBE": [-0.21, 0.56, 8.4, 9.3, 9.8], "bonds_at_the_saddle": "C–H 1.42 Å", "log10_prefactor": 14.1}], "chd*": [{"step": "chd* → cyclo[CH2CHCHCHCHCH]* + H*", "rev-vdW-DF2": [-0.62, 0.29, 10.2, 10.7, 11.1], "r²SCAN+rVV10": [-0.73, 0.28, 10.3, 10.8, 11.1], "optB88-vdW": [-0.52, 0.32, 9.9, 10.4, 10.8], "RPBE": [-0.45, 0.31, 10.0, 10.5, 10.9], "bonds_at_the_saddle": "C–H 1.14 Å", "log10_prefactor": 13.3}, {"step": "chd* → chd(g)", "rev-vdW-DF2": [2.4, 2.4, -7.2, -2.7, 0.4], "r²SCAN+rVV10": [2.81, 2.81, -11.5, -6.3, -2.7], "optB88-vdW": [2.3, 2.3, -6.1, -1.9, 1.1], "RPBE": [0.7, 0.7, 11.0, 12.2, 13.1], "log10_prefactor": 18.4}]}, "the_precursor_alone": {"about": "One dose and purge of the precursor on the clean face at 400 °C, in rev-vdW-DF2's simulation.", "gases_given_off_less_taken_up_per_nm2": {"H2(g)": 6.8, "Rh(MeCp)(chd)(g)": -1.7, "C6H6(g)": 0.38, "chd(g)": 0.0058}, "left_on_each_nm2": {"CCHCHC*": 2.4, "CCHCHCHC*": 1.7}, "one_of_its_routes": "Rh(MeCp)(chd)(g) → Rh(s) + C6H6(g) + CCHCHCHC* + 1/4 CCHCHC* + 11/4 H2(g)", "steps": [{"step": "Rh(MeCp)(chd)(g) → Rh(MeCp)(chd)*", "values": "as above"}, {"step": "Rh(MeCp)(chd)* → Rh(cyclo[C(CH2)CHCHCHCH])(chd)* + H*", "values": "as above"}, {"step": "Rh(cyclo[C(CH2)CHCHCHCH])(chd)* → Rh(chd)* + cyclo[C(CH2)CHCHCHCH]*", "values": "as above"}, {"step": "Rh(chd)* → Rh(cyclo[CH2CHCHCHCHCH])* + H*", "values": "as above"}, {"step": "Rh(cyclo[CH2CHCHCHCHCH])* → Rh* + cyclo[CH2CHCHCHCHCH]*", "values": "as above"}, {"step": "cyclo[CH2CHCHCHCHCH]* → C6H6* + H*", "values": "as above"}, {"step": "cyclo[C(CH2)CHCHCHCH]* → cyclo[C(CH)CHCHCHCH]* + H*", "values": "as above"}, {"step": "C6H6* → C6H6(g)", "rev-vdW-DF2": [2.39, 2.39, -7.8, -3.4, -0.4], "r²SCAN+rVV10": [2.81, 2.81, -12.3, -7.1, -3.5], "optB88-vdW": [2.21, 2.21, -5.9, -1.8, 1.0], "RPBE": [0.61, 0.61, 11.1, 12.2, 13.0], "log10_prefactor": 17.6}, {"step": "cyclo[C(CH)CHCHCHCH]* → cyclo[C(C)CHCHCHCH]* + H*", "values": "as above"}, {"step": "cyclo[C(C)CHCHCHCH]* → cyclo[C(C)CCHCHCH]* + H*", "values": "as above"}, {"step": "cyclo[C(C)CCHCHCH]* → CCHCHCHCC*", "values": "as above"}, {"step": "CCHCHCHCC* → CCHCHCHC* + C*", "values": "as above"}, {"step": "C* + H* → CH*", "times": "1/2", "values": "as above"}, {"step": "CH* + C* → CHC*", "times": "1/4", "rev-vdW-DF2": [0.45, 1.33, -1.1, 1.3, 3.1], "r²SCAN+rVV10": [0.57, 1.42, -2.1, 0.5, 2.4], "optB88-vdW": [0.45, 1.31, -1.0, 1.5, 3.2], "RPBE": [0.42, 1.3, -0.8, 1.6, 3.3], "bonds_at_the_saddle": "C–C 2.29 Å", "log10_prefactor": 13.0}, {"step": "CHC* + CH* → CHCHC*", "times": "1/4", "rev-vdW-DF2": [0.07, 1.21, 0.1, 2.3, 3.9], "r²SCAN+rVV10": [0.16, 1.35, -1.4, 1.2, 2.9], "optB88-vdW": [0.0, 1.17, 0.5, 2.7, 4.2], "RPBE": [0.01, 1.19, 0.3, 2.5, 4.1], "bonds_at_the_saddle": "C–C 2.00 Å", "log10_prefactor": 13.0}, {"step": "CHCHC* + C* → CCHCHC*", "times": "1/4", "rev-vdW-DF2": [-0.54, 0.99, 2.3, 4.2, 5.5], "r²SCAN+rVV10": [-0.39, 1.15, 0.7, 2.8, 4.3], "optB88-vdW": [-0.56, 1.0, 2.2, 4.1, 5.4], "RPBE": [-0.59, 0.99, 2.4, 4.2, 5.5], "bonds_at_the_saddle": "C–C 2.08 Å", "log10_prefactor": 12.9}, {"step": "2 H* → H2*, with no saddle by assumption", "times": "11/4", "note": "Many starts of H2* fell apart as they relaxed on the learned potential PET-MAD, so the simulation lets it split and rejoin with no saddle, beside any path that has one. DFT didn't test that.", "reaction_energy_eV": {"rev-vdW-DF2": 0.57, "r²SCAN+rVV10": 0.62, "optB88-vdW": 0.53, "RPBE": 0.53}}, {"step": "H2* → H2(g)", "times": "11/4", "rev-vdW-DF2": [0.47, 0.47, 9.4, 10.2, 10.7], "r²SCAN+rVV10": [0.65, 0.65, 7.4, 8.6, 9.3], "optB88-vdW": [0.39, 0.39, 10.3, 10.9, 11.3], "RPBE": [0.22, 0.22, 12.0, 12.3, 12.6], "log10_prefactor": 14.3}, {"step": "Rh* → Rh(s)", "values": "as above"}]}, "by_thermodynamics": {"about": "Each reactant's most favourable overall reaction by itself or with the film, whatever its rate, among the calculated solids and this network's gases, by rev-vdW-DF2's free energy at 300 °C.", "Rh(MeCp)(chd)": {"reaction": "Rh(MeCp)(chd)(g) → Rh(s) + 33/4 C(s) + 15/4 CH4(g)", "electronic energy, and free energy at 200, 300 and 400 °C with each gas at 1 bar, in eV": {"rev-vdW-DF2": [-4.95, -6.7, -7.03, -7.34], "r²SCAN+rVV10": [-5.11, -6.86, -7.19, -7.49], "optB88-vdW": [-5.15, -6.9, -7.22, -7.53], "RPBE": [-4.02, -5.77, -6.1, -6.41]}, "agreement": "The functionals agree on the sign at 300 °C, where they differ by up to 1.12 eV, or 16% of its mean size."}, "(CH3)3CNH2": {"reaction": "(CH3)3CNH2(g) → 5/4 C(s) + 1/2 N2(g) + 11/4 CH4(g)", "electronic energy, and free energy at 200, 300 and 400 °C with each gas at 1 bar, in eV": {"rev-vdW-DF2": [-0.53, -2.19, -2.48, -2.77], "r²SCAN+rVV10": [-0.49, -2.15, -2.44, -2.73], "optB88-vdW": [-0.62, -2.29, -2.58, -2.87], "RPBE": [-0.92, -2.58, -2.88, -3.17]}, "agreement": "The functionals agree on the sign at 300 °C, where they differ by up to 0.44 eV, or 17% of its mean size."}}, "decomposition_in_the_gas": {"method": "Single points in Gaussian bases in our DFT code, on PBE0-D3(BJ) structures, for the single steps that a search with the learned potential OrbMol-v2 found likeliest. Saddles have transition-state theory's rates, and bonds that break without one a ceiling, from rejoining at every collision. The rates are for 10 Pa of the vapour in 100 Pa of N2, and are forward ones alone, so less is lost where the products rejoin. Surfaces, chains and routes of several steps aren't counted, and can be far faster. Against 5 measured rates of silanes' and aluminium alkyls' eliminations at high pressure, the rates were off by a mean factor of 18.1 in ωB97M-V, 19.8 in PBE0-D3(BJ) and 86.0 in r²SCAN-D4. As free-energy barriers, in ωB97M-V, 8 differences between them of over 0.2 eV (0.68 on average) were 29% off, and 100% had the right sign. So ωB97M-V missed our pass mark (tenfold, with differences under 50% off and 85% right in sign). No transition metal's rate was checked, nor the slowing at low pressure. These rates aren't in the simulation.", "Rh(MeCp)(chd)": {"fastest_at_400_°C": "Rh(MeCp)(chd) → Rh(MeCp) + chd", "doubts": ["A cyclic diene can pass its hydrogens to the metal and on to another ligand, or lose them as H2, in several steps, which the total lacks.", "Some of these results are doubtful; see the notes after them."], "log10 of a ceiling on the calculated channels' forward rate per second at 200, 300 and 400 °C": {"ωB97M-V": [-13.5, -7.5, -3.3], "PBE0-D3(BJ)": [-15.7, -9.3, -4.8], "r²SCAN-D4": [-18.0, -11.2, -6.4], "ωB97M(2)": [-20.7, -13.4, -8.3], "CCSD(T)": [-19.2, -12.2, -7.3]}, "notes_on_the_results": {"doubts": ["The fastest channel, Rh(MeCp)(chd) → Rh(MeCp) + chd, needs a change of spin, so its real rate may be lower by many powers of ten.", "ωB97M-V's energy of Rh(MeCp)(chd) → Rh(MeCp) + chd is 52 kJ/mol below CCSD(T)'s 373 (both electronic), so the main value is unsure."]}}, "(CH3)3CNH2": {"fastest_at_400_°C": "(CH3)3CNH2 → CH3C(CH3)NH2 + CH3", "log10 of a ceiling on the calculated channels' forward rate per second at 200, 300 and 400 °C": {"ωB97M-V": [-17.9, -11.6, -7.0], "PBE0-D3(BJ)": [-16.1, -9.9, -5.6], "r²SCAN-D4": [-13.8, -7.9, -3.9], "ωB97M(2)": [-18.6, -12.3, -7.6], "CCSD(T)": [-18.3, -11.8, -7.1]}}}}, "simulated_growth": {"about": "Simulated every 25 °C. Growth is the metal's atoms a nm² in the last cycle, and counts from 0.15. It's unlimited, as in chemical vapour deposition, if it's over 30 or if a dose of the precursor by itself still deposits over a quarter as much after 200 to 1,900 s of it, on the shared steps, which lack any traps or routes that this cycle's add. That deposit may then still be changing, by tenfold or more. What one reactant deposits otherwise is named at about that share, and etching is a net loss of the metal. Such rates assume an endless supply of gas. Self-limited growth needn't be saturated, since the cycle may clear the residues that stop a reactant by itself. A window is where growth is self-limited, the metal's share of the deposit is within 9 at.% of the film's, the precursor doesn't go on depositing with its residues, and no foreign solid is named. One is named only if it's favoured at the end of every dose (in unlimited growth, of the precursor's), among the elements and the incomplete set of compounds, nearly all binary, that were calculated. The face also has to hold over one atom a nm² of each of its foreign elements, even if only in whole ligands, so a solid may be favoured within a window too. Of several, the one that gains most for each of its atoms is named, though another may be more stable. Where the cycles swing, and no solid passes that test in all of them, one that passes it in over half of them is named. All four functionals put every checked deposition from a halide, a carbonyl or RuO4 too far uphill, by about half of its enthalpy's mean size, so a lack of growth, or etching, may be false even where they agree.", "doubt": "The precursor's carbon has no sink in the model's main runs, so any that stays shuts the face, and limits the growth by assumption. A lack of deposition by the precursor alone, or a window's upper end, is therefore no sign that it's stable. In the other limit, if its carbon can also become graphite with no barrier, which may be too easy, the precursor alone first goes on depositing at 375 °C in rev-vdW-DF2. Only bare C atoms and chains become graphite, so any other fragments can jam the face, and delay that by over 100 K.", "rev-vdW-DF2": {"outcomes": {"50 to 650 °C": "no growth of Rh, with solid C favoured"}, "°C": [100, 150, 200, 250, 300, 350, 400], "Rh in a cycle": [0, 0, 0, 0, 0, 0, 0], "Rh from the precursor alone, with no sink for its carbon": [0, 0, 0, 0, 0, 0, 0], "Rh from the precursor alone, if its residues can form solids, and its carbon graphite, with no barrier": [0, 0, 0, 0, 0, 0, 2.4], "C left in broken ligands by its first dose": [17, 18, 19, 19, 19, 18, 18], "at_400_°C_where_the_cycles_give_no_growth": {"left_on_each_nm2": {"CCHCHC*": 2.7, "CCHCHCHC*": 1.5}}}, "r²SCAN+rVV10": {"outcomes": {"50 to 650 °C": "no growth of Rh, with solid C favoured"}, "°C": [100, 150, 200, 250, 300, 350, 400], "Rh in a cycle": [0, 0, 0, 0, 0, 0, 0], "Rh from the precursor alone, with no sink for its carbon": [0, 0, 0, 0, 0, 0, 0], "Rh from the precursor alone, if its residues can form solids, and its carbon graphite, with no barrier": [0.013, 0, 0, 0, 0, 0, 2.7], "C left in broken ligands by its first dose": [18, 18, 19, 19, 19, 19, 19], "at_400_°C_where_the_cycles_give_no_growth": {"left_on_each_nm2": {"CCHCHC*": 2.1, "CCHCHCHC*": 2.0}}}, "optB88-vdW": {"outcomes": {"50 to 550 °C": "no growth of Rh, with solid C favoured", "575 to 650 °C": "unlimited growth, with solid C favoured"}, "°C": [100, 150, 200, 250, 300, 350, 400], "Rh in a cycle": [0, 0, 0, 0, 0, 0, 0], "Rh from the precursor alone, with no sink for its carbon": [0, 0, 0, 0, 0, 0, 0], "Rh from the precursor alone, if its residues can form solids, and its carbon graphite, with no barrier": [0, 0, 0, 0, 0, 0.021, 2.7], "C left in broken ligands by its first dose": [16, 17, 19, 19, 19, 19, 18], "at_400_°C_where_the_cycles_give_no_growth": {"left_on_each_nm2": {"CCHCHC*": 2.5, "CCHCHCHC*": 1.6}}}, "RPBE": {"outcomes": {"50 to 250 °C": "no growth of Rh", "275 to 650 °C": "no growth of Rh, with solid C favoured"}, "°C": [100, 150, 200, 250, 300, 350, 400], "Rh in a cycle": [0, 0, 0, 0, 0, 0, 0], "Rh from the precursor alone, with no sink for its carbon": [0, 0, 0, 0, 0, 0, 0], "Rh from the precursor alone, if its residues can form solids, and its carbon graphite, with no barrier": [0, 0, 0, 0, 0, 0, 0], "C left in broken ligands by its first dose": [0, 0, 0, 0, 0, 0, 0], "at_400_°C_where_the_cycles_give_no_growth": {"left_on_each_nm2": {"C*": 2.0}, "most_limiting_step": "The face is still slowly filling with C, of which the doses remove less than they bring."}}, "rev-vdW-DF2, if every adsorbate crowds every other": {"50 to 650 °C": "no growth of Rh, with solid C favoured"}}, "one_simulated_cycle": {"about": "Cycle 100 of rev-vdW-DF2's simulation at 400 °C, on each nm². Only the largest amounts are given.", "doses": [{"dose": "Rh(MeCp)(chd)", "gases_given_off_less_taken_up": {}, "left_after_its_purge": {"CCHCHC*": 2.7, "CCHCHCHC*": 1.5}}, {"dose": "(CH3)3CNH2", "gases_given_off_less_taken_up": {}, "left_after_its_purge": {"CCHCHC*": 2.7, "CCHCHCHC*": 1.5}}]}, "simulated_window_up_to_400_°C": {"rev-vdW-DF2": "none", "r²SCAN+rVV10": "none", "optB88-vdW": "none", "RPBE": "none", "agreement": "No functional has one.", "rev-vdW-DF2, if every adsorbate crowds every other": "none"}}